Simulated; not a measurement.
{"title": "GeCl₂ leaving (*Ge)(*GeH)GeCl₂, on Ge(110), with one H on each top Ge atom (after 1 HCl)", "sort": "desorption of a product", "process": "chemical etching, by neutral molecules or atoms in a vacuum, with no ions, light or solvent", "equation": "(*Ge)(*GeH)GeCl₂ → the surface without it + GeCl₂(g)", "notation": "A star marks an atom that is bound to the rest of the solid, a dot a dangling bond, and (g) one molecule or atom in the gas.", "surface": "Ge(110), with one H on each top Ge atom. On the reacting Ge atom, Cl took the place of H. The surface had already been through (*Ge)(*GeH)₂GeCl + HCl(g) → (*Ge)(*GeH)GeCl₂ + *GeH₂. Each earlier step gave the lowest such product that a search found, whatever its barrier.", "series": [{"series": "A surface atom desorbs with its end groups (the atom's end groups: Cl₂; the atom's bonds to the solid: 2; the earlier steps: 1 × HCl; what leaves with it: Cl₂)", "what_changes": "the surface and its site", "here": "Ge(110), with one H on each top Ge atom; site 1; (*Ge)(*GeH)GeCl₂"}, {"series": "A surface atom desorbs with its end groups (the surface: Ge(110), with one H on each top Ge atom; the site: 1; the atom's end groups: X₂; the atom's bonds to the solid: 2; the earlier steps: 1 × HX; what leaves with it: X₂)", "what_changes": "the halogen X", "here": "Cl"}], "method": {"slab": "The slab was cut from the bulk crystal, with 5 atomic layers and an H-capped back. The lowest layer and its H are held. For this record DFT relaxed all but the 24 held atoms of the slab's 86 (Ge₆₀H₂₄Cl₂), in a periodic cell of 12.00 by 11.31 Å at 90° (1.36 nm²) that is 25 Å high. The cell's sides and the held atoms' places were set beforehand, with our DFT code, another plane-wave PAW code.", "dft": "Plane-wave PAW DFT in VASP 6.6.1, with a cutoff of 500 eV, a 2×2 mesh of k-points shifted from Γ by 0.5 and 0.5 of a step, Gaussian smearing of 0.01 eV and a dipole correction. Each gas is one molecule in a box, at the same cutoff. The PAW datasets are VASP's Cl_h, Ge_GW, Ge_d and H_GW, whose projectors are applied in real space on slabs. Of an element's two, the one with the d shell as valence is for its atoms in the bonds that the search named, those that leave, those bound to N, O or F before the step, and a gas's. Structures were converged on r²SCAN+rVV10's own forces, to 0.045 eV/Å unless a doubt says otherwise, by our optimiser, in which a learned potential only chooses the next point. Each energy is then a single point from a fresh start, with its total moment held at a whole number. Where a closed shell on a slab had orbitals that polarise easily, or a narrow gap, a start with opposed moments was tried too, and a triplet if that won, if the gap was narrow or, in r²SCAN+rVV10, if one atom had filled and empty levels close together. A molecule with a small gap was tried at other total moments. Other methods began from r²SCAN+rVV10's moments, and on a slab kept an open shell's total. The lowest state is given, and that search can miss a lower one. The values in HSE06-D3(BJ), rev-vdW-DF2 and RPBE are such single points on r²SCAN+rVV10's structures, and not those methods' own minima or saddles. RPBE has no dispersion term, so can put a state that dispersion binds, as it does a large adsorbed molecule, far too high. Short launches in RPBE start each run, seed its spins, and print the charges of r²SCAN+rVV10's orbitals, which they then hold still. Their energies and forces, of which VASP can warn, aren't used. HSE06's exact exchange is on VASP's coarser grid (PRECFOCK = Fast), which by an estimate puts about 1% of such cases off by 0.02 to 0.05 eV, or over 10% of a small value.", "search": "Paths were searched with the potential PET-MAD (PET-MAD-S 1.6, learned from r²SCAN without spin), with D3(BJ) added. From 2 choices of reacting atoms it relaxed 96 poses with the bonds half made, tried to climb from 4 of them to saddles, and drove the bonds from 10 other starts, and found 14 paths, repeats included. The choices were of these sorts: directly; with its two neighbours drawn together. 5 of the lowest paths were then tried in DFT. The record gives the lowest, preferring those without side reactions. Each saddle has a negative curvature in DFT, and was followed down on both sides. A lower path, or another reaction altogether, may exist. Beside those counts, a second search from 24 new starts, with another learned potential, offered DFT two further paths. The path that is given came from it. The lowest product was also sought by a second search, from new starts.", "clusters": "A value “on a cluster” is the slab's in HSE06-D3(BJ), plus the named method's less HSE06-D3(BJ)'s on H16Cl2Ge11, which is cut from each structure around the reacting atoms, with H on its 14 cut bonds. A gas is its own cluster. Those runs are PySCF's, all-electron and scalar-relativistic (X2C), with density fitting and no counterpoise correction. The functionals are in x2c-TZVPPall with added diffuse functions, and the VV10 and rVV10 terms are evaluated on densities that were converged without them. Whatever the cluster leaves out, such as most of a molecule's binding by dispersion, stays the hybrid's. As a test of the cut, the change from r²SCAN+rVV10 to HSE06-D3(BJ) in the barrier differs by 0.06 eV between cluster and slab, or 5% of that value. In six steps of deposition, ωB97M-V's values on a cluster lay a mean 0.07 eV (6%) from its values on the whole slab in our DFT code, mostly binding more, and 0.19 eV (25%) for one adsorption.", "zero_point_terms": "They are harmonic, from the vibrations of 12 atoms at and around the reacting bonds, with all the others held. DFT's are from central differences of 0.03 Å, which soften the turning of an X–H, so that a free H₂'s or HF's reads up to about 200i cm⁻¹. "}, "known_errors": ["Against seven measured activation energies of eliminations from silanes, halodisilanes and germanes in the gas, r²SCAN+rVV10 with zero-point terms was off by 0.18 eV on average (8%), and missed our mark on the changes between like reactions (0.28 eV off, or about 100% of their mean size). On those molecules ωB97M-V (7%) and CCSD(T) (5%) met our marks. Taking SiF₂, SiCl₂, GeCl₂ or GeBr₂ out of a whole dimer on a perfect (100) terrace needed about twice the energy that their measured desorption temperatures imply (2.1 eV or 93% more, for an assumed prefactor of 10¹⁴ per second), which missed our mark, so a real face probably loses them by another route. These checks, and any counts of repeated searches, are from calculations in our DFT code, another code. The quickest 26 of 28 steps that were searched afresh in both codes had the same sort of outcome, though in one a search found only a part of the path. Their r²SCAN+rVV10 barriers and other energies differed by a mean 0.018 eV (under 2%), and by at most 0.05 eV but for two reaction energies (0.13 and 0.28 eV), whose searches probably found different products. The other 2 weren't compared.", "In a random 44 steps with a whole barrier, a harder search from another seed moved that by a mean 0.04 eV (3%), and lowered no highest saddle by over 0.05 eV, but in two it found only a barrier 0.3 or 0.5 eV (5 or 48%) higher. Of eight with a partial or stray path, it lowered one by 1.05 eV (75% of those barriers' mean). Of 11 with no barrier, it gave a saddle in one. ", "Energies are electronic ones, extrapolated to no smearing, with no zero-point, thermal or entropy terms and no spin–orbit coupling. They hold for this slab and coverage, and the slab's size wasn't varied for this case.", "A surface that earlier steps prepared may not be in its lowest form. ", "An earlier step can leave the site far uphill, by up to 4 eV on diamond and SiC and about 1 eV on H-ended (110) faces of Si and Ge. The next step can relieve that strain, which may then be half or more of its reaction energy."], "reacting_bonds": {"mechanism_searched": "The reacting Ge atom and its Cl₂ are drawn away from every atom that holds them.", "site_and_mechanism": "directly", "bonds_to_break": ["Ge49–Ge45", "Ge49–Ge55"]}, "outcome": "One saddle was found on the path.", "values": [{"quantity": "barrier", "definition": "The energy of the saddle less that of the surface before the step.", "eV": {"r²SCAN+rVV10": 1.15, "HSE06-D3(BJ)": 1.23, "rev-vdW-DF2": 0.7, "RPBE": 0.51, "ωB97M-V on a cluster": 1.28}, "agreement": "The slab's 3 methods with dispersion span 0.53 eV, or 46% of r²SCAN+rVV10's value.", "zero_point_term_to_add_eV": {"r²SCAN+rVV10": -0.05}}, {"quantity": "reverse barrier", "definition": "The energy of the saddle less that of the path's end.", "eV": {"r²SCAN+rVV10": 0.75, "HSE06-D3(BJ)": 0.76, "rev-vdW-DF2": 0.72, "RPBE": 1.05, "ωB97M-V on a cluster": 0.92}, "agreement": "The slab's 3 methods with dispersion span 0.04 eV, or 5% of r²SCAN+rVV10's value.", "zero_point_term_to_add_eV": {"r²SCAN+rVV10": -0.01}}, {"quantity": "reaction energy", "definition": "The energy of the products apart less that of the surface before the step. It's negative where the step releases energy. The surface after is the lowest of 2 relaxed forms.", "eV": {"r²SCAN+rVV10": 0.87, "HSE06-D3(BJ)": 1.14, "rev-vdW-DF2": 0.41, "RPBE": -0.77, "ωB97M-V on a cluster": 0.91}, "agreement": "The slab's 3 methods with dispersion agree on the sign, and span 0.73 eV, or 84% of r²SCAN+rVV10's value. RPBE, without dispersion, has the opposite sign to r²SCAN+rVV10.", "zero_point_term_to_add_eV": {"r²SCAN+rVV10": -0.05}}, {"quantity": "reaction energy before anything leaves", "definition": "The energy of the path's end less that of the surface before the step.", "eV": {"r²SCAN+rVV10": 0.4, "HSE06-D3(BJ)": 0.46, "rev-vdW-DF2": -0.03, "RPBE": -0.55, "ωB97M-V on a cluster": 0.36}, "agreement": "The slab's 3 methods with dispersion lie on both sides of zero, and span 0.49 eV, or 122% of r²SCAN+rVV10's value. RPBE, without dispersion, has the opposite sign to r²SCAN+rVV10.", "zero_point_term_to_add_eV": {"r²SCAN+rVV10": -0.05}}, {"quantity": "desorption energy of what leaves", "definition": "The energy of the products apart less that of the path's end. It includes the surface's relaxation afterwards, and no barrier to it was searched for.", "eV": {"r²SCAN+rVV10": 0.47, "HSE06-D3(BJ)": 0.68, "rev-vdW-DF2": 0.44, "RPBE": -0.22, "ωB97M-V on a cluster": 0.55}, "agreement": "The slab's 3 methods with dispersion agree on the sign, and span 0.24 eV, or 51% of r²SCAN+rVV10's value. RPBE, without dispersion, has the opposite sign to r²SCAN+rVV10.", "zero_point_term_to_add_eV": {"r²SCAN+rVV10": 0.0}}], "rate_constants": {"about": "log₁₀ of rates in s⁻¹ over one saddle at one site, by harmonic transition-state theory. Each takes its method's energies, and r²SCAN+rVV10's quantum vibrations of the atoms that the zero-point terms cover, with those under 50 cm⁻¹ raised to that. The spread is that of the methods with dispersion. It isn't the whole error, since tunnelling, other paths, anharmonic motion and the other atoms' entropy are left out. None is given where a barrier is too low for the theory, or from a molecule that the method binds by under 3kT. They haven't been checked against measurements, and aren't rates of growth or etching.", "tables": [{"of": "From the surface before the step over the saddle.", "rates": [{"celsius": 25, "log10_per_second": {"r²SCAN+rVV10": -4.9, "HSE06-D3(BJ)": -6.2, "rev-vdW-DF2": 2.7, "RPBE": 5.9, "ωB97M-V on a cluster": -7.1}, "spread_in_decades": 9.8}, {"celsius": 250, "log10_per_second": {"r²SCAN+rVV10": 3.3, "HSE06-D3(BJ)": 2.6, "rev-vdW-DF2": 7.7, "RPBE": 9.5, "ωB97M-V on a cluster": 2.0}, "spread_in_decades": 5.7}, {"celsius": 600, "log10_per_second": {"r²SCAN+rVV10": 7.7, "HSE06-D3(BJ)": 7.2, "rev-vdW-DF2": 10.3, "RPBE": 11.4, "ωB97M-V on a cluster": 6.9}, "spread_in_decades": 3.4}]}, {"of": "Backwards from the path's end over the saddle.", "rates": [{"celsius": 25, "log10_per_second": {"r²SCAN+rVV10": -0.3, "HSE06-D3(BJ)": -0.5, "rev-vdW-DF2": 0.2, "RPBE": null, "ωB97M-V on a cluster": -3.1}, "spread_in_decades": 3.3}, {"celsius": 250, "log10_per_second": {"r²SCAN+rVV10": 5.2, "HSE06-D3(BJ)": 5.1, "rev-vdW-DF2": 5.4, "RPBE": null, "ωB97M-V on a cluster": 3.6}, "spread_in_decades": 1.8}, {"celsius": 600, "log10_per_second": {"r²SCAN+rVV10": 8.1, "HSE06-D3(BJ)": 8.0, "rev-vdW-DF2": 8.3, "RPBE": null, "ωB97M-V on a cluster": 7.1}, "spread_in_decades": 1.2}]}]}, "notes": ["A separate search over sites and conformers found no product of this equation alone that lies more than 0.05 eV below this path's."], "states": {"about": "All of these are r²SCAN+rVV10's, unless a key names another method. An atom's number is its place in the cell, and a bonded neighbour is any atom within about 1.3 times the sum of the covalent radii, which at a saddle can be a mere contact. Energies count from the surface before the step, with any arriving gas far away. An imaginary wavenumber is from DFT's curvature along a direction that the optimiser's model gave, so its size is roughly a lower limit. Stiff vibrations are the harmonic ones above 1300 cm⁻¹, of the atoms around the reacting bonds alone. A slab's gap and edges are those of the whole thin slab at its k-points, surface states and underside included, so they aren't the material's own. Those points omit Γ, so they can overstate even the slab's gap, and serve only to compare states. Where a molecule has no bound empty level, its LUMO is a state of its box. The dipole is the whole cell's, and is positive where its positive end is on top. Bader's charges are left out where their basins were doubtful, and on a slab with covalent bonds between like atoms, where their signs can mislead. Hirshfeld's are on another scale, and are usually several times smaller. ", "in_order": [{"state": "the surface before the step", "is": "a minimum", "energy_eV": 0.0, "lengths_Å": {"Ge49–Ge45": 2.54, "Ge49–Ge55": 2.46}, "stiff_vibrations_per_cm": [2056, 2127], "bonded_neighbours_Å": {"Ge45": "Ge37 2.45, Ge39 2.45, Ge28 2.52, Ge49 2.54", "Ge49": "Cl85 2.21, Cl84 2.23, Ge55 2.46, Ge45 2.54", "Ge55": "H78 1.54, Ge53 2.44, Ge38 2.46, Ge49 2.46"}, "hirshfeld_charges_e": {"Ge45": 0.01, "Ge49": 0.21, "Ge55": 0.07}, "gap_eV": {"r²SCAN+rVV10": 1.72, "HSE06-D3(BJ)": 2.12}, "band_edges_from_the_vacuum_eV": {"r²SCAN+rVV10": {"highest_filled": -5.36, "lowest_empty": -3.64}, "HSE06-D3(BJ)": {"highest_filled": -5.54, "lowest_empty": -3.43}}, "dipole_e_Å": -0.33}, {"state": "the path's start", "is": "a minimum", "energy_eV": 0.01, "lengths_Å": {"Ge49–Ge45": 2.54, "Ge49–Ge55": 2.46}}, {"state": "the saddle", "is": "a saddle", "energy_eV": 1.15, "lengths_Å": {"Ge49–Ge45": 3.18, "Ge49–Ge55": 2.87}, "stiff_vibrations_per_cm": [1985, 2101], "bonded_neighbours_Å": {"Ge45": "Ge37 2.43, Ge39 2.46, Ge28 2.46", "Ge49": "Cl84 2.23, Cl85 2.24, Ge55 2.87", "Ge55": "H78 1.56, Ge53 2.45, Ge38 2.52, Ge49 2.87"}, "hirshfeld_charges_e": {"Ge45": 0.1, "Ge49": 0.21, "Ge55": 0.01}, "gap_eV": {"r²SCAN+rVV10": 0.65, "HSE06-D3(BJ)": 0.95}, "dipole_e_Å": -0.65}, {"state": "the path's end", "is": "a minimum", "energy_eV": 0.4, "lengths_Å": {"Ge49–Ge45": 3.92, "Ge49–Ge55": 3.43}, "stiff_vibrations_per_cm": [1920, 2089], "bonded_neighbours_Å": {"Ge45": "Ge28 2.45, Ge37 2.45, Ge39 2.57, Ge55 2.63", "Ge49": "Cl84 2.20, Cl85 2.20", "Ge55": "H78 1.56, Ge53 2.45, Ge38 2.51, Ge45 2.63"}, "hirshfeld_charges_e": {"Ge45": 0.01, "Ge49": 0.32, "Ge55": 0.07}, "gap_eV": {"r²SCAN+rVV10": 1.41, "HSE06-D3(BJ)": 1.76}, "dipole_e_Å": -0.45, "other_bonds_since_the_reactants": "Ge45–Ge55 formed"}, {"state": "the surface after the step", "is": "a minimum", "stiff_vibrations_per_cm": [2062, 2066], "bonded_neighbours_Å": {"Ge45": "Ge28 2.45, Ge37 2.45, Ge39 2.58, Ge55 2.64", "Ge55": "H78 1.54, Ge53 2.45, Ge38 2.49, Ge45 2.64"}, "hirshfeld_charges_e": {"Ge45": 0.02, "Ge55": 0.08}, "gap_eV": {"r²SCAN+rVV10": 1.41, "HSE06-D3(BJ)": 1.76}, "band_edges_from_the_vacuum_eV": {"r²SCAN+rVV10": {"highest_filled": -5.02, "lowest_empty": -3.61}, "HSE06-D3(BJ)": {"highest_filled": -5.18, "lowest_empty": -3.42}}, "dipole_e_Å": -0.02, "other_bonds_since_the_reactants": "Ge45–Ge55 formed"}, {"state": "the leaving gas", "is": "a molecule of GeCl₂", "bonded_neighbours_Å": {"Ge49": "Cl84 2.18, Cl85 2.18"}, "hirshfeld_charges_e": {"Ge49": 0.36}, "homo_lumo_gap_eV": {"r²SCAN+rVV10": 3.6, "HSE06-D3(BJ)": 4.35}}]}, "structures": {"about": "Positions in Å of the reacting groups and the atoms that hold them, with the vacuum along +z. The minima and saddles are r²SCAN+rVV10's. The slab is periodic in its plane, so two bonded atoms may be printed a cell apart.", "the path's start": "Ge28 5.99 1.38 11.37; Ge37 3.93 -1.52 13.31; Ge38 4.05 4.20 13.25; Ge39 8.00 -1.44 13.31; Ge45 5.93 -0.12 13.39; Ge49 5.51 1.01 15.63; Ge53 1.88 1.50 15.20; Ge55 3.92 2.86 15.30; H78 3.88 3.78 16.53; Cl84 4.19 -0.05 17.08; Cl85 7.17 0.89 17.10", "the saddle": "Ge28 5.99 1.45 11.26; Ge37 3.88 -1.46 13.28; Ge38 4.08 4.06 13.36; Ge39 8.00 -1.39 13.33; Ge45 5.91 -0.12 13.15; Ge49 5.65 0.09 16.31; Ge53 2.01 1.43 15.24; Ge55 4.28 2.34 15.19; H78 4.41 3.29 16.42; Cl84 4.09 0.21 17.90; Cl85 7.25 0.98 17.60", "the path's end": "Ge28 5.98 1.41 11.19; Ge37 3.95 -1.46 13.19; Ge38 4.14 4.10 13.24; Ge39 7.86 -1.22 13.38; Ge45 5.73 0.22 13.32; Ge49 5.85 0.25 17.24; Ge53 2.19 1.26 15.12; Ge55 4.46 2.07 14.68; H78 5.13 2.39 16.06; Cl84 4.19 0.38 18.67; Cl85 7.45 1.12 18.47"}, "run_times": ["search for the lowest product with the learned potential PET-MAD and D3(BJ), 2 runs (86 atoms): 93 to 210 s each on 16 vCPUs (AMD EPYC, Intel Xeon).", "relaxations with the learned potential PET-MAD and D3(BJ) (86 atoms): 175 s on 8 vCPUs (AMD EPYC).", "search for the step's paths with the learned potential PET-MAD and D3(BJ) (86 atoms): 649 s on 16 vCPUs (Intel Xeon).", "starts for a second search with the learned potential PET-MAD and D3(BJ) (86 atoms): 238 s on 8 vCPUs (AMD EPYC).", "searches for saddles and their ends with a learned potential, and not DFT (86 atoms): 35 s on one shared H100.", "single points on a second search's paths with the learned potential PET-MAD and D3(BJ) (86 atoms): 152 s on 4 vCPUs (AMD EPYC).", "first guesses at the step's saddles with the learned potential PET-MAD and D3(BJ) (86 atoms): 222 s on 16 vCPUs (AMD EPYC).", "relaxations with a learned potential, and not DFT (83 atoms): 6 s on one shared H100.", "checks of the proposed structures with the learned potential PET-MAD and D3(BJ) (86 atoms): 29 s on 8 vCPUs (Intel Xeon).", "single points of a molecule or a capped cluster in HSE06-D3(BJ), ωB97M-V, r²SCAN+rVV10, in a triple-zeta basis, in PySCF, 3 runs (29 atoms): 427 to 718 s each on 32 vCPUs (Intel Xeon).", "single points of a molecule or a capped cluster in HSE06-D3(BJ), ωB97M-V, r²SCAN+rVV10, in a triple-zeta basis, in PySCF (26 atoms): 337 s on 16 vCPUs (AMD EPYC).", "single points of a molecule or a capped cluster in HSE06-D3(BJ), ωB97M-V, r²SCAN+rVV10, in a triple-zeta basis, in PySCF (3 atoms): 31 s on 8 vCPUs (Intel Xeon)."]}